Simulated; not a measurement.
{"step": "WHCl4* → WCl4* + H*", "face": "W(110)", "about": "Part of a network of reactions for the thermal atomic layer deposition of W on itself. The slab was cut from the crystal at rev-vdW-DF2's lattice (a = 3.172 Å), and is 6.7 Å thick, with its lowest 50% of atoms held. In rev-vdW-DF2's tests of this slab with Cl, CO and an adatom, a finer k-mesh than the energies' moved an energy of adsorption by up to 0.04 eV (2.1%), a wider cell (where the site was the same) by 0.010 eV (0.5%), and more held layers by 0.02 eV (0.8%), where the percentages are of those energies' mean size.", "method": "Plane-wave PAW DFT in our DFT code. rev-vdW-DF2 made the structures and vibrations, from starts that learned potentials proposed, and r²SCAN+rVV10, optB88-vdW and RPBE are single points on those structures. optB88-vdW is close kin to rev-vdW-DF2, so their agreement shows little, and RPBE has no dispersion, so it binds large fragments too weakly. A star marks what is adsorbed. Each fragment is alone in its cell on a clean face, where a film that grows is crowded and rough. Energies are electronic, with no zero-point energy unless they say so. The slab is W64, with its lowest 32 atoms held, in a cell of 1.14 nm² by 25 Å, with a dipole correction. Its k-mesh is 3×3 for structures and 3×3 for energies, which are extrapolated from a Gaussian smearing of 0.2 eV. Each energy had a search for lower electronic states. rev-vdW-DF2's also tested for a magnet, and the other methods have spin only where it found one. Wavenumbers are with the slab held still, so by the reduced mass the stretch of a bond to one of its atoms is too low, by up to about half where that atom is much the lighter. Reactants and products are each at their lowest found, and apart, from runs that aren't among those timed here. Atoms count as bonded within 1.22 times the sum of their covalent radii plus 0.1 Å, and hollows of different stacking aren't told apart.", "search": "The learned potential PET-MAD began 18 scans and 40 guesses with the bonds half made, and refined the lowest, which it also tried at 24 other places. Another learned potential climbed from 32 copies of the lowest tops. DFT tried 2 of the lowest paths, and a lower one may exist. Moves between sites and conformers are taken to be faster than the step. One calculator jumped between all these structures, which is the likely cause of any warning on its trajectory's energy.", "known_errors": ["Against 15 barriers of small molecules on Ru, Rh, Ir and NiAl, derived from measurements (three are those of functionals that match molecular beams, one of them RPBE), the mean absolute error was 0.41 eV (46% of the mean size) in rev-vdW-DF2, 0.50 (55%) in r²SCAN+rVV10, 0.35 (39%) in optB88-vdW and 0.16 (18%) in RPBE. On average rev-vdW-DF2 put the 7 from the gas 0.56 eV (77%) too low, the 5 splittings on the surface 0.29 eV (31%) too low and the 3 recombinations 0.28 eV (22%) too high. In rev-vdW-DF2, 29 differences between them of over 0.2 eV (0.87 on average) were 58% off, and 86% had the right sign. So rev-vdW-DF2 missed our pass mark (0.2 eV and 25%, with differences under 50% off and 85% right in sign). RPBE met it. Trends between faces are barely tested. No measured case had a halogen, a precursor or a large ligand, or was on Mo or a silicide.", "In all 26 whole reactions that were checked against tabulated enthalpies (of metal halides, carbonyls and RuO₄), all four methods put the way from the gaseous precursor to the film too far uphill, by a mean 1.6 to 1.9 eV a molecule (47% to 57% of the mean size). Their spread doesn't show this error, and how it's shared among the steps is unknown.", "A random 162 steps were searched again on PET-MAD alone, about three times as hard and from another seed. In rev-vdW-DF2 its top was over 0.1 eV lower (about 14% of a typical barrier) in 24, and that much higher in 11. Only 10 of the lower ones were converged saddles that lead to the products, and those were at most 0.5 eV lower.", "As a test of the program alone, VASP made r²SCAN+rVV10 single points on the same structures for 1099 steps of smaller fragments without spin. Its barriers differed from our DFT code's by a mean 0.004 eV (0.6% of their mean size), and by at most 0.03."], "outcome": "The top is a saddle that was converged on DFT's forces, with a negative curvature along its mode. DFT relaxations from its two sides gave the structures before and after it. Those could stop at 0.05 eV/Å, so either may be a shelf and no true minimum.", "top_above_the_reactants_eV": {"r²SCAN+rVV10": 0.39, "optB88-vdW": 0.47, "RPBE": 0.54}, "reaction_energy_eV": {"rev-vdW-DF2": -0.32, "r²SCAN+rVV10": -0.43, "optB88-vdW": -0.27, "RPBE": -0.08, "range": "0.35 eV, 127% of their mean size (0.16 eV without RPBE)", "signs": "agree"}, "rates": {"about": "By transition-state theory, at kT/h over the highest in free energy of the top and the two sides, with no tunnelling, diffusion or count of equivalent paths. Where two fragments meet, a constant is per site, and is to be multiplied by both coverages. The adsorbate's atoms vibrate harmonically on a rigid slab, with imaginary modes and those under 50 cm⁻¹ raised to that, which understates the entropy of what is loosely bound.", "°C": [200, 300, 400], "forward": {"rev-vdW-DF2_zero_point_change_to_the_top_eV": -0.08, "rev-vdW-DF2_prefactor_over_the_top_at_300_°C_per_s": "1.6e+13", "log10_rate_constant_per_s": {"rev-vdW-DF2": [9.3, 10.0, 10.6], "r²SCAN+rVV10": [9.8, 10.4, 10.9], "optB88-vdW": [8.9, 9.7, 10.3], "RPBE": [8.2, 9.2, 9.8], "range": [1.6, 1.2, 1.1], "range_without_RPBE": [0.9, 0.7, 0.6]}}, "backward": {"rev-vdW-DF2_zero_point_change_to_the_top_eV": -0.05, "rev-vdW-DF2_prefactor_over_the_top_at_300_°C_per_s": "2.8e+13", "log10_rate_constant_per_s": {"rev-vdW-DF2": [5.8, 7.2, 8.2], "r²SCAN+rVV10": [5.1, 6.6, 7.7], "optB88-vdW": [6.0, 7.4, 8.4], "RPBE": [7.4, 8.5, 9.3], "range": [2.3, 1.9, 1.6], "range_without_RPBE": [0.9, 0.8, 0.7]}}}, "in_rev-vdW-DF2": {"apart": {"WHCl4*": "W to 4 W; Cl to 1 W (×3); H to 1 W", "WCl4*": "W to 4 W; Cl to 1 W (×3); Cl to 2 W", "H*": "H to 3 W"}, "along_the_path": {"before": {"eV_against_the_top_on_the_structures_mesh": -0.37, "parting_W1–H6_Å": 1.84, "bonded": "W to 4 W; Cl to 1 W; Cl to 2 W (×2); H to 1 W"}, "top": {"eV_against_the_top_on_the_structures_mesh": 0.0, "parting_W1–H6_Å": 2.42, "bonded": "W to 4 W; Cl to 1 W; Cl to 2 W (×2); H to 1 W"}, "after": {"eV_against_the_top_on_the_structures_mesh": -0.14, "parting_W1–H6_Å": 2.96, "bonded": "W to 4 W; Cl to 1 W; Cl to 2 W (×2); H to 2 W"}}, "at_the_top": {"bonds_to_the_slab_Å": {"W1–W(s)": [2.61, 2.7, 2.76, 3.35], "Cl2–W(s)": [2.48], "Cl3–W(s)": [2.56, 2.64], "Cl4–W(s)": [2.54, 2.67], "H6–W(s)": [1.82]}, "own_bonds_Å": {"W1–Cl2": 2.53, "W1–Cl3": 2.54, "W1–Cl4": 2.54, "W1–Cl5": 2.34}, "bader_charge_e": -1.47, "bader_charges_e": {"W1": 1.05, "Cl2": -0.55, "Cl3": -0.55, "Cl4": -0.55, "Cl5": -0.53, "H6": -0.33}, "work_function_eV": {"clean": 5.02, "with_it": 5.37}, "d_band_centre_of_the_bonded_atoms_when_clean_eV": 0.0, "largest_move_of_a_slab_atom_Å": 0.22, "wavenumbers_cm-1": "688i 47 53 85 90 105 117 128 139 169 172 182 231 235 244 338 435 1638", "structure_Å": "W1 0.00 0.00 2.06; Cl2 -1.92 1.52 2.66; Cl3 -1.25 -2.21 2.18; Cl4 1.68 1.90 2.21; Cl5 0.73 -0.56 4.21; H6 1.60 -1.75 1.59; W(s) -1.45 -0.93 -0.02; W(s) -2.23 1.66 0.20; W(s) 1.35 -0.88 0.01; W(s) 0.46 1.76 -0.01; W(s) -0.47 -3.52 0.03; W(s) 3.22 1.69 0.04"}}, "run_times": ["a search for a fragment's poses with the learned potential PET-MAD (70 atoms): 679 s on 16 vCPUs (Intel Xeon).", "a search for a step's saddles with the learned potential PET-MAD (70 atoms): 565 s on 16 vCPUs (AMD EPYC).", "rev-vdW-DF2 search for a saddle and its ends in our DFT code, with the learned potential PET-MAD choosing the steps, 2 runs (70 atoms): 953 to 1,698 s each on 16 vCPUs (AMD EPYC, Intel Xeon).", "rev-vdW-DF2 relaxation of a slab in our DFT code (64 atoms): 78 s on 16 vCPUs (Intel Xeon).", "rev-vdW-DF2 single point on a slab in our DFT code, with a search for lower electronic states, 3 runs (64 to 70 atoms): 122 to 707 s each on 16 vCPUs (AMD EPYC, Intel Xeon).", "r²SCAN+rVV10 single point on a slab in our DFT code, with a search for lower electronic states, 2 runs (64 to 70 atoms): 151 to 305 s each on 16 vCPUs (AMD EPYC, Intel Xeon).", "optB88-vdW single point on a slab in our DFT code, with a search for lower electronic states, 2 runs (64 to 70 atoms): 45 to 74 s each on 16 vCPUs (AMD EPYC).", "RPBE single point on a slab in our DFT code, with a search for lower electronic states, 2 runs (64 to 70 atoms): 29 to 85 s each on 16 vCPUs (AMD EPYC, Intel Xeon).", "searches for saddles and their ends with a learned potential, and not DFT (70 atoms): 27 s on one shared H100.", "rev-vdW-DF2 force constants of an adsorbate by finite differences in our DFT code (70 atoms): 1,851 s on 16 vCPUs (Intel Xeon)."]}